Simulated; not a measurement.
{"formula": "Hf2Mo3Si", "space_group": "P6_3/mmc", "property": "plasma frequency and Fermi velocity", "method": {"name": "r²SCAN", "program": "The DFT code and BoltzTraP2 26.3.1", "known_error": "In our tests on 28 metals, its plasma frequencies missed the measured ones by 13% in the median and were mostly too high, most of all in the magnets Fe and FeSn, at 1.7 and 2.6 times the measured."}, "notes": ["BoltzTraP2 interpolated the bands from 105 irreducible k-points. The sums over the Fermi surface are at 300 K, without spin–orbit coupling. The plasma frequency is Drude's, unscreened. All electrons are taken to have one mean free path λ, which isn't calculated. Correlations that make electrons heavier are left out."], "structure": {"cell": {"a": 5.259, "c": 8.597}, "sites": [["Hf", "4f", "1/3", "2/3", 0.0634], ["Mo", "6h", 0.8292, 0.6584, 0.25], ["Si", "2a", 0, 0, 0]], "relaxed_in": "r²SCAN", "starting_structure": "a calculated one from the Materials Project"}, "values": {"plasma_frequency_eV": 4.18, "rms_fermi_velocity_1e5_m_per_s": 4.07, "resistivity_times_mean_free_path_1e-16_ohm_m2": 12.1}, "ground_state": {"method": "r²SCAN", "program": "dft", "energy_above_hull_meV_per_atom": 88, "magnetic_order": "none"}, "notes_on_the_results": {"notes": ["On their own k-mesh, these sums have 0.69 states per eV and atom at the Fermi level.", "The resistivity times λ is 11.4 × 10⁻¹⁶ Ω m² in the ab plane and 13.8 along c, with a harmonic mean of 12.1."]}, "run_times": {"this_property": ["r²SCAN single point with band energies (12 atoms, 320 k-points, bands at 48 k-points): 25 s on 4 vCPUs (Intel Xeon).", "r²SCAN single point with band energies, 2 runs (12 atoms, 320 k-points): 10 s (bands at 105 k-points) and 43 s (bands at 320 k-points) on 16 vCPUs (Intel Xeon).", "BoltzTraP2, band interpolation and Boltzmann transport, 2 runs (12 atoms, 12 bands): 5 s (48 irreducible k-points) and 5 s (105 irreducible k-points) on 4 vCPUs (AMD EPYC).", "Together these used 16 vCPU-minutes."]}}